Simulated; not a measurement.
{"formula": "Ni6Pt5Cu", "space_group": "Immm", "property": "plasma frequency and Fermi velocity", "method": {"name": "r²SCAN", "program": "The DFT code and BoltzTraP2 26.3.1", "known_error": "In our tests on 28 metals, its plasma frequencies missed the measured ones by 13% in the median and were mostly too high, most of all in the magnets Fe and FeSn, at 1.7 and 2.6 times the measured."}, "notes": ["BoltzTraP2 interpolated the bands from 12423 irreducible k-points. The sums over the Fermi surface are at 300 K, without spin–orbit coupling. The plasma frequency is Drude's, unscreened. All electrons are taken to have one mean free path λ, which isn't calculated. Correlations that make electrons heavier are left out.", "These are the figures of the magnetic order that is given, and can change much with that order.", "The remaining notes are on the crystal's structure and ground state.", "r²SCAN can give a metal moments that are too large, or that the real one lacks, and can choose the wrong order."], "structure": {"cell": {"a": 3.768, "b": 7.224, "c": 11.288}, "sites": [["Ni", "4g", 0, 0.2503, 0], ["Ni", "8l", 0, 0.2488, 0.3349], ["Pt", "2b", 0, 0.5, 0.5], ["Pt", "4i", 0, 0, 0.169], ["Pt", "4j", 0.5, 0, 0.3401], ["Cu", "2c", 0.5, 0.5, 0]], "relaxed_in": "r²SCAN", "starting_structure": "a calculated one from the Alexandria database"}, "values": {"plasma_frequency_eV": 5.09, "rms_fermi_velocity_1e5_m_per_s": 3.35, "resistivity_times_mean_free_path_1e-16_ohm_m2": 8.77, "lowest_plasma_frequency_eV": 4.8, "highest_plasma_frequency_eV": 5.4, "resistivity_times_mean_free_path_along_best_axis_1e-16_ohm_m2": 8.01, "resistivity_times_mean_free_path_along_worst_axis_1e-16_ohm_m2": 9.41, "spin_polarisation_of_current_percent": 48}, "ground_state": {"method": "r²SCAN", "program": "dft", "energy_above_hull_meV_per_atom": 27, "magnetic_order": "ferromagnetic"}, "notes_on_the_results": {"notes": ["The plasma frequency is 5.40 eV along a, 5.05 along c and 4.80 along b, with a root mean square of 5.09.", "The resistivity times λ is 8.01 × 10⁻¹⁶ Ω m² along a, 9.01 along c and 9.41 along b, with a harmonic mean of 8.77.", "The mean plasma frequency is 4.38 eV for the majority spin and 2.59 eV for the minority spin, which add in squares. In these sums the two spins have 0.20 and 0.93 states per eV and atom, with root-mean-square velocities of 6.86 and 1.88 × 10⁵ m/s. With one relaxation time, the current's spin polarisation is 48%, in favour of the majority spin."]}, "run_times": {"this_property": ["r²SCAN single point with band energies, 63 runs (12 atoms, 675 k-points, spin-polarised): from 30 s to 2.1 min (both of those: bands at 326 k-points) on 16 vCPUs, summing to 64 min.", "BoltzTraP2, band interpolation and Boltzmann transport, 4 runs (12 atoms): from 41 s (20 bands, 221 irreducible k-points) to 55 s (21 bands, 1,513 irreducible k-points) on 4 vCPUs (Intel Xeon), summing to 3.0 min.", "BoltzTraP2, band interpolation and Boltzmann transport, 2 runs (12 atoms, 21 bands): 2.0 min (4,246 irreducible k-points) and 12 min (12,423 irreducible k-points) on 32 vCPUs (AMD EPYC).", "Together these used 25 vCPU-hours."]}}